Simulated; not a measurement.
{"formula": "MoC", "space_group": "P-6m2", "property": "optical response and colour of a metal", "method": {"name": "r²SCAN", "program": "dft", "known_error": "In our tests on 21 metals, its reflectance near 633 nm missed the measured one by 4 percentage points in the median, but by 19 to 28 in copper, TiN and AuAl₂, and in an earlier test by 38 in VN."}, "notes": ["The spectrum is that of independent particles, without local fields or spin–orbit coupling. The free electrons' damping isn't calculated, but taken as 0.1 eV. The transitions between bands are smeared by 0.1 eV, and their lifetimes, which would smooth peaks and dips, are left out.", "A reflectance is a flat surface's at normal incidence, and the colour is that of its mirror reflection in daylight. They and ε are means over polarisations. The film is free-standing and has that mean ε, and the sunlight is AM1.5G. The sphere is far smaller than the wavelength, and a value for a range is a mean over photon energy.", "The lowest plasmon is taken as the first energy at which ε₁ rises through zero with an ε₂ under 2, or under 5 if that zero is sharp. The strongest peak of energy loss can lie far higher. Over 8 eV ε₁ often grazes zero, so the plasmon can be many eV wide, and another zero could have counted. Its energy hasn't been tested against measurement."], "structure": {"cell": {"a": 2.911, "c": 2.817}, "sites": [["Mo", "1a", 0, 0, 0], ["C", "1d", "1/3", "2/3", 0.5]], "relaxed_in": "r²SCAN", "starting_structure": "a calculated one from the Materials Project"}, "values": {"unscreened_plasma_energy_of_free_electrons_eV": 4.17, "least_unscreened_plasma_energy_over_polarisations_eV": 3.76, "polarisation_of_plasmon_and_onset": "across c", "lowest_plasmon_eV": 14.92, "interband_onset_eV": null, "reflectance_percent": {"450 nm": 55, "550 nm": 49, "633 nm": 47, "650 nm": 47}, "permittivity_at_633_nm": {"ε1": 21, "ε2": 15}, "interband_ε2": {"0.5 eV": 2.9, "0.75 eV": 5.6, "1 eV": 8.7, "1.25 eV": 11, "1.5 eV": 12, "2 eV": 16, "3 eV": 30, "5 eV": 11}, "colour_CIELAB": {"L*": 76, "a*": 1, "b*": -5, "C*": 5}, "sunlight_absorbed_by_an_opaque_piece_percent": 52, "daylight_through_a_10_nm_film_percent": 20, "width_of_hyperbolic_range_eV": 0.02, "absorption_of_a_small_sphere_in_water_um2_per_um3": {"400 to 700 nm": 5.5, "700 to 1350 nm": 3.2}, "mean_interband_ε2_from_800_to_2500_nm": 8.3}, "ground_state": {"method": "r²SCAN", "program": "dft", "energy_above_hull_meV_per_atom": 0, "magnetic_order": "none"}, "notes_on_the_results": {"notes": ["The free electrons' plasma energy is 4.17 eV (4.4 across c and 3.8 along c). The plasmon is given for light polarised across c, where the crystal conducts best. That polarisation's ε₁ first rises through zero at 0.84 eV, but with an ε₂ of 8.3 that is too damped to count as a plasmon. The lowest zero that is sharp, or has little loss, is the plasmon at 14.92 eV.", "Up to 8 eV, the mean ε₂ of the transitions between bands has local peaks of 30 at 3.0 eV and 22 at 6.6 eV. For light polarised across c, the ε₂ of the transitions between bands is already over 1 at 0.3 eV, the lowest energy that is looked at, so no onset is given. A clear window, in which it stays under 1 just above the plasmon, is looked for only where the plasmon lies under 5 eV.", "At 633 nm, depending on the polarisation, it reflects 45% across c and 52% along c, a contrast of 7 points.", "Between 0.5 and 5 eV, a small sphere of it in water absorbs with its most prominent peak at 0.81 eV, where its cross-section for each volume is 7.2 μm² per μm³ and ε is −2.2 + 8.6i for the polarisation that absorbs most. By 5 eV that cross-section has risen further, to 47. The sphere's plasmon needs ε₁ near −3.5 and a small ε₂.", "From 4.09 eV to 5.12 eV, ε₁ is negative for one polarisation and positive for another, and that is the widest of several such stretches. But to count as hyperbolic it has to be larger in size than ε₂ in both, and no such range is 0.05 eV wide. Within that stretch it comes nearest at 4.40 eV, where ε is −5.9 + 16i across c and 5.4 + 16i along c."]}, "run_times": {"this_property": ["r²SCAN single point with independent-particle optics (2 atoms, 15×15×15 k-mesh, 13 empty bands): 77 s on 4 vCPUs (Intel Xeon)."]}}